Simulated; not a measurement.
{"formula": "Ti3Ir", "space_group": "Pm-3n", "property": "relaxed structure and ground state", "method": {"name": "rVV10", "program": "VASP 6.6.1", "in_general": "The crystal is relaxed with density functional theory in VASP, a plane-wave PAW code, using rVV10, a nonlocal van der Waals functional, with spin. DFT starts from a learned potential's guess (PET-MAD or PET-OMat) where that lies near the starting structure, and from the starting structure too where the guess goes far. A few collinear magnetic orders are tried wherever a moment survives, and the relaxation keeps the starting symmetry unless such an order lowers it. All this is at 0 K, for perfectly ordered crystals, without zero-point energy, spin–orbit coupling or a Hubbard U. VASP gives the energies, forces and stresses, and our own optimiser moves the atoms and the cell, with the stress corrected for the finite cutoff."}, "structure": {"cell": {"a": 5.04}, "sites": [["Ti", "6c", 0.25, 0, 0.5], ["Ir", "2a", 0, 0, 0]], "relaxed_in": "rVV10", "starting_structure": "a measured one from the Crystallography Open Database", "before_relaxation": {"space_group": "Pm-3n", "cell": {"a": 5.009}, "sites": [["Ti", "6c", 0.25, 0, 0.5], ["Ir", "2a", 0, 0, 0]]}}, "values": {"volume_Å3_per_atom": 16.0, "density_g_per_cm3": 8.71, "formation_energy_eV_per_atom": -0.558, "band_gap_eV": 0.0, "magnetic_order": "none"}, "measured": ["Measured at an unlisted temperature: a = 5.009 Å (Eremenko et al., Soviet Powder Metallurgy and Metal Ceramics 5, 487, 1966; COD 1537950). The relaxed volume is 1.9% larger."], "notes_on_the_results": {"notes": ["Relaxed Ti₃Ir: space group Pm-3n, 8 atoms in the primitive cell, 16.00 Å³ per atom, 8.71 g/cm³", "Neighbours: Ti has 10 Ti (2 at 2.52 and 8 at 3.09 Å) and 4 Ir at 2.82 Å. Ir has 12 Ti at 2.82 Å [icosahedron].", "Formation energy: −0.558 eV per atom, from hcp Ti (space group P6_3/mmc) and fcc Ir (space group Fm-3m).", "Magnetism: no moments. No lower state came from starting with parallel or opposed spins.", "Band gap (rVV10): none, so it is a metal. The density of states at the Fermi level, averaged over about 0.1 eV, is 1.53 per eV per atom."]}, "run_times": {"this_calculation": ["VASP, rVV10 single point, 8 runs (8 atoms): from 31 s (256 k-points, light settings) to 1.7 min (256 k-points, spin-polarised, light settings) on 16 vCPUs, summing to 8.5 min.", "VASP, rVV10 single point (16 atoms, 128 k-points, spin-polarised, light settings): 5.4 min on 32 vCPUs (Intel Xeon).", "The learned potential PET-OMat, finite-difference Hessian to precondition DFT's relaxation (8 atoms): 7 s on 4 vCPUs (AMD EPYC).", "VASP, rVV10 relaxation (8 atoms, 256 k-points, 3 steps): 2.5 min on 16 vCPUs (AMD EPYC).", "VASP, rVV10 single point with band energies (8 atoms, 500 k-points, bands at 44 k-points): 82 s on 16 vCPUs (AMD EPYC).", "Together these used 6.2 vCPU-hours."]}}